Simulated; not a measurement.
{"formula": "Ba2BiTaO6", "space_group": "C2/m", "property": "point defect", "of": {"defect": "O vacancy", "site": ["O", "8j", 0.0347, 0.2678, 0.3073]}, "method": {"name": "r²SCAN supercell at one k-point, searched from several starting structures in PBEsol, corrected for its size, and set against HSE06's band edges", "program": "VASP 6.6.1, with our DFT code for the band edges and the permittivity, and pydefect 0.10.1 for the correction", "known_error": "Seven anion vacancies' levels were 0.6 eV from measured ones on average; formation energies were 0.5 eV off for Schottky and Frenkel pairs, nearly all in halides, and a like calculation of neutral oxygen vacancies was 0.8 eV off."}, "notes": ["In such a compound of Bi and Ta, HSE06's gap may be too wide as well as too narrow, and the levels' depths err with it. The edges' error also passes into the formation energies of charged states, and of those with a shallow or localised carrier.", "The remaining notes are on the crystal's structure and ground state.", "With spin–orbit coupling a gap in r²SCAN is usually too narrow, so it needn't be nearer the real one than the gap without."], "caution": "Some of these results are doubtful; see the notes after them.", "values": {"host_band_gap_eV": 3.53, "stable_charges": [2, 0], "further_charges_may_be_stable": true, "transition_levels": [{"charges": "+2/0", "above_valence_band_eV": 2.16, "below_conduction_band_eV": 1.37}], "formation_energy_with_fermi_level_at_valence_band_top_eV": {"+2": -1.87, "+1": 0.47, "0": 2.46}, "formation_energy_with_fermi_level_in_mid_gap_eV": 1.67, "growth_for_these_energies": {"favours_the_defect": "most", "chemical_potentials_from_elements_at_0_K_eV": {"O": -2.27}, "in_equilibrium_with": ["the phases into which the crystal would decompose, in its place", "elemental Bi", "solid Ba₂Bi₂O₅ from the Materials Project", "solid BaBi₂O₄ (structure by analogy)"]}, "opposite_growth": {"chemical_potentials_from_elements_at_0_K_eV": {"O": -1.13}, "in_equilibrium_with": ["the phases into which the crystal would decompose, in its place", "solid Ba₂Bi₂O₅ from the Materials Project", "solid BaBiO₃ from the Materials Project"], "adds_to_formation_energy_eV": 1.15}, "capture_of_a_carrier": {"charge_before": 0, "captures": "hole", "zero_phonon_line_eV": 1.99, "relaxation_energy_eV": 0.85, "mean_phonon_energy_meV": 52, "huang_rhys_factor": null, "classical_barrier_to_nonradiative_capture_eV": 0.39, "emission_peak_if_radiative_eV": 1.14, "emission_width_at_300_K_eV": 0.57}}, "structure": {"cell": {"a": 10.462, "b": 6.046, "c": 6.11, "beta": 125.29}, "sites": [["Ba", "4i", 0.2488, 0, 0.7442], ["Bi", "2a", 0, 0, 0], ["Ta", "2d", 0, 0.5, 0.5], ["O", "4i", 0.2712, 0, 0.2073], ["O", "8j", 0.0347, 0.2678, 0.3073]], "relaxed_in": "r²SCAN", "starting_structure": "a calculated one from the Materials Project"}, "ground_state": {"method": "r²SCAN", "program": "our DFT code", "energy_above_hull_meV_per_atom": 10, "magnetic_order": "none"}, "notes_on_the_results": {"notes": ["The perfect crystal gains by a distortion that a defect or a carrier set off in another calculation, so it is probably unstable at 0 K, and these numbers are for the undistorted form.", "Charges from +2 to 0 were calculated, in a supercell of 60 atoms whose images lie 10.5 Å apart. There, at one mean-value k-point, away from Γ, VASP relaxed eight defect structures with PBEsol, and then, with r²SCAN, the best at each charge that the defect held. A relaxation stops, often at its first step in the second functional, once it is predicted to gain under 4 meV more in the first or 8 meV in the second, and that gain is counted. One that runs out of steps may have up to 50 meV left. The size correction (after Kumagai and Oba) uses a static permittivity of 86 to 122 by axis. Of two sites it is on the one that is lowest at a charge of +2, by 0.06 eV in PBEsol. Its other charges were started only there, and on another site its levels may differ.", "Aligned by the mean electrostatic potential, HSE06's valence-band top lies 0.50 eV below r²SCAN's, and its conduction-band bottom 0.20 eV above r²SCAN's, whose gap is 2.84 eV with the supercell's settings. These values leave out spin–orbit coupling, which narrows the ground state's gap by 0.59 eV. Unless it is said below, a deep level stays put while those edges move, so its depth changes by that edge's shift.", "The level (+2/0) takes more than one electron at once (negative U), and there the charge +1 lies 0.17 eV higher.", "At a charge of +2, its nearest Ta (at first 2.00 Å away) moves by under 0.05 Å on average, and its nearest Bi (at first 2.34 Å away) moves about 0.05 Å inwards. At a charge of 0, its nearest Ta (at first 2.00 Å away) moves about 0.05 Å outwards, and its nearest Bi (at first 2.34 Å away) moves about 0.3 Å inwards.", "These energies put the crystal 10 meV per atom above its competing phases of other formulas, which is within the functional's error, so it is taken as level with them, which narrows the chemical potentials' range or fixes them.", "At a charge of 0 the defect can capture a hole from the valence-band top, which frees 1.99 eV. The atoms then move, by 5.0 amu^½ Å in mass-weighted distance, and give 0.85 eV to phonons, so the emission peaks at 1.14 eV. Of that relaxation, 0.33 eV is the correction for the cell's size, mostly for the ions' polarisation beyond it. The motion and its forces are only those within the cell. By the forces that set off that motion, the phonons' mean energy is 52 meV, and so the Huang–Rhys factor is 16. That makes the band 0.50 eV wide at half its height in the cold, and 0.57 eV at 300 K. The two states' parabolas cross 0.39 eV up, which is the classical barrier to capture without light. Any error in HSE06's gap passes into these energies. This capture is at the level (+1/0), 1.99 eV above the valence-band top and 1.54 eV below the conduction-band bottom. That isn't among the levels above, since the state at a charge of +1 misses being stable by 0.17 eV where it comes nearest. In that state, with one unpaired electron and 51% of the atoms' spin on one Bi, its nearest Ta (at first 2.00 Å away) moves about 0.05 Å outwards, and its nearest Bi (at first 2.34 Å away) moves about 0.2 Å inwards. Stiff modes rule the phonons' mean energy, and far softer ones the atoms' motion, so that Huang–Rhys factor can't be trusted. In our tests in GaN, this method's emission peaks were 0.15 to 0.9 eV too low.", "No run was made at a negative charge, since the search stops where PBEsol shows no level of the defect's own for more electrons, so such a state isn't ruled out.", "O₂ is taken as no richer than at 1000 K and 1 bar, and all else is at 0 K. With the Fermi level less than 0.93 eV above the valence-band top its energy is below zero, so it would form until it had pushed the Fermi level back.", "The remaining notes are on the crystal's structure and ground state.", "Without spin–orbit coupling, a wide gap in r²SCAN of an oxide of Bi is typically within about 10% of the measured edge of absorption."]}, "run_times": {"this_property": ["Our DFT code, r²SCAN single point (10 atoms, 4×4×4 k-mesh): 7 s on 4 vCPUs (AMD EPYC).", "Our DFT code, HSE06 single point with band energies (10 atoms, 4×4×4 k-mesh, bands at 1 k-point): 62 s on 16 vCPUs (AMD EPYC).", "Our DFT code, r²SCAN single point with band energies (10 atoms, 5×5×5 k-mesh, bands at 4 k-points): 13 s on 4 vCPUs (AMD EPYC).", "Our DFT code, r²SCAN DFPT Γ-point phonons, permittivity and Born charges with their ground state (10 atoms, 105 k-points, further k-points of its own for the field's response): 30 s on 16 vCPUs (AMD EPYC).", "Our DFT code, r²SCAN DFPT Γ-point phonons with their ground state (10 atoms, 7×7×7 k-mesh): 33 s on 16 vCPUs (AMD EPYC).", "pydefect, finite-size charge corrections, 9 runs: 2 to 4 s each on 4 vCPUs, summing to 26 s.", "Its runs, timed or not, include those on the perfect crystal, and any on an element, but not those behind its hull of competing phases."]}}